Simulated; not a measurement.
{"series": "Binding of CH₅N, to give M(III) with 1 × methylamine, at a net charge of +3", "what_changes": "the element M", "about": "These values are gathered from the members' own records, and the series may have further members that aren't given here. A pair of members is compared in the methods that have both. The methods disagree on it if two put it in opposite orders, each by more than any stated margin, and it's otherwise too close to tell if one is within that margin. Signs are counted likewise. A percentage is null where the mean size is within the margin. Agreement between methods doesn't show that they're right.", "quantities": [{"quantity": "log₁₀ K of binding, with 12 outer waters", "methods_and_checks": ["Single points in def2-TZVPD and SMD water, with any CCSD(T) in a local approximation (DLPNO) and near its basis limit, on B3LYP-D4's structures and vibrations of the lowest forms that a learned potential proposed, at 25 °C. Any CCSD(T) has ωB97M-V's outer waters. All methods share their arrangements, which scatter by about 6 kJ/mol a solute, so small differences between members may be chance. Against 553 binding constants that were measured, or follow from measured constants, ωB97M-V's values with 12 outer waters were 2.5 powers of ten off on average (50% of their mean size), with a mean error of +1.8. The other methods' average misses were: PBE0-D3(BJ) 3.3, r²SCAN-D4 2.9, CCSD(T) 2.5 (on 131). Between like-charged cases that differ only in the ion or the ligand, the 2741 changes were off by 67% of their measured mean size, and 92% of the 1754 of a power of ten or more had the right sign. Within one oxidation state, the 2708 changes were off by 67% of their measured mean size, and 92% of the 1736 of a power of ten or more had the right sign. The check of ωB97M-V, whose marks were 2 powers of ten, 50% and 85%, was missed."], "members": [{"member": "Fe", "note": "[Fe(H₂O)₆]³⁺ + CH₅N ⇌ [Fe(CH₅N)(H₂O)₅]³⁺ + H₂O.", "ωB97M-V": 2.6, "PBE0-D3(BJ)": 2.5, "r²SCAN-D4": 1.9}, {"member": "Ga", "note": "[Ga(H₂O)₆]³⁺ + CH₅N ⇌ [Ga(CH₅N)(H₂O)₅]³⁺ + H₂O.", "ωB97M-V": 6.8, "PBE0-D3(BJ)": 7.0, "r²SCAN-D4": 6.2, "CCSD(T)": 7.7}, {"member": "Ru", "note": "[Ru(H₂O)₆]³⁺ + CH₅N ⇌ [Ru(CH₅N)(H₂O)₅]³⁺ + H₂O.", "ωB97M-V": 10.8, "PBE0-D3(BJ)": 11.3, "r²SCAN-D4": 11.3}, {"member": "In", "note": "[In(H₂O)₆]³⁺ + CH₅N ⇌ [In(CH₅N)(H₂O)₅]³⁺ + H₂O.", "ωB97M-V": 5.4, "PBE0-D3(BJ)": 6.2, "r²SCAN-D4": 5.5, "CCSD(T)": 5.9}], "agreement": {"margin": 0.5, "all methods": {"on_each_member's_sign": {"agree": 4, "disagree": 0}, "on_each_pair's_order": {"agree": 6, "disagree": 0}}, "PBE0-D3(BJ) against ωB97M-V": {"on_each_member's_sign": {"agree": 4, "disagree": 0}, "on_each_pair's_order": {"agree": 6, "disagree": 0}, "mean_difference": 0.35, "mean_absolute_difference_as_percent_of_the_mean_size": 6.2, "mean_absolute_difference_in_changes_between_members_as_percent_of_their_mean_size": 11.5}, "r²SCAN-D4 against ωB97M-V": {"on_each_member's_sign": {"agree": 4, "disagree": 0}, "on_each_pair's_order": {"agree": 6, "disagree": 0}, "mean_difference": -0.175, "mean_absolute_difference_as_percent_of_the_mean_size": 7.4, "mean_absolute_difference_in_changes_between_members_as_percent_of_their_mean_size": 16.5}, "CCSD(T) against ωB97M-V": {"on_each_member's_sign": {"agree": 2, "disagree": 0}, "on_each_pair's_order": {"agree": 1, "disagree": 0}, "mean_difference": 0.7, "mean_absolute_difference_as_percent_of_the_mean_size": 11.5, "mean_absolute_difference_in_changes_between_members_as_percent_of_their_mean_size": 28.6}}}, {"quantity": "log₁₀ K of binding, with no outer waters", "methods_and_checks": ["Single points in def2-TZVPD and SMD water, with any CCSD(T) in a local approximation (DLPNO) and near its basis limit, on B3LYP-D4's structures and vibrations of the lowest forms that a learned potential proposed, at 25 °C. Each species' form was chosen by ωB97M-V, allowing for outer waters, and so needn't be its lowest without them, or in another method. Against 553 binding constants that were measured, or follow from measured constants, ωB97M-V's values with no outer waters were 9.3 powers of ten off on average (185% of their mean size), with a mean error of +9.3. The other methods' average misses were: PBE0-D3(BJ) 10.0, r²SCAN-D4 10.1, LC-ωPBE-D3(BJ) 10.4, CCSD(T) 9.1 (on 188). Between like-charged cases that differ only in the ion or the ligand, the 2741 changes were off by 121% of their measured mean size, and 93% of the 1754 of a power of ten or more had the right sign. Within one oxidation state, the 2708 changes were off by 120% of their measured mean size, and 93% of the 1736 of a power of ten or more had the right sign. The check of ωB97M-V, whose marks were 2 powers of ten, 50% and 85%, was missed."], "members": [{"member": "Fe", "note": "[Fe(H₂O)₆]³⁺ + CH₅N ⇌ [Fe(CH₅N)(H₂O)₅]³⁺ + H₂O.", "ωB97M-V": 6.6, "PBE0-D3(BJ)": 7.5, "r²SCAN-D4": 6.7, "LC-ωPBE-D3(BJ)": 8.0}, {"member": "Ga", "note": "[Ga(H₂O)₆]³⁺ + CH₅N ⇌ [Ga(CH₅N)(H₂O)₅]³⁺ + H₂O.", "ωB97M-V": 6.7, "PBE0-D3(BJ)": 7.4, "r²SCAN-D4": 6.7, "LC-ωPBE-D3(BJ)": 7.7, "CCSD(T)": 7.6}, {"member": "Ru", "note": "[Ru(H₂O)₆]³⁺ + CH₅N ⇌ [Ru(CH₅N)(H₂O)₅]³⁺ + H₂O.", "ωB97M-V": 11.5, "PBE0-D3(BJ)": 12.7, "r²SCAN-D4": 12.2, "LC-ωPBE-D3(BJ)": 12.5}, {"member": "In", "note": "[In(H₂O)₆]³⁺ + CH₅N ⇌ [In(CH₅N)(H₂O)₅]³⁺ + H₂O.", "ωB97M-V": 6.7, "PBE0-D3(BJ)": 7.5, "r²SCAN-D4": 6.8, "LC-ωPBE-D3(BJ)": 7.5, "CCSD(T)": 7.2}], "agreement": {"margin": 0.5, "all methods": {"on_each_member's_sign": {"agree": 4, "disagree": 0}, "on_each_pair's_order": {"agree": 3, "disagree": 0, "too_close_to_tell": 3}}, "PBE0-D3(BJ) against ωB97M-V": {"on_each_member's_sign": {"agree": 4, "disagree": 0}, "on_each_pair's_order": {"agree": 3, "disagree": 0, "too_close_to_tell": 3}, "mean_difference": 0.9, "mean_absolute_difference_as_percent_of_the_mean_size": 11.4, "mean_absolute_difference_in_changes_between_members_as_percent_of_their_mean_size": 10.9}, "r²SCAN-D4 against ωB97M-V": {"on_each_member's_sign": {"agree": 4, "disagree": 0}, "on_each_pair's_order": {"agree": 3, "disagree": 0, "too_close_to_tell": 3}, "mean_difference": 0.225, "mean_absolute_difference_as_percent_of_the_mean_size": 2.9, "mean_absolute_difference_in_changes_between_members_as_percent_of_their_mean_size": 14.3}, "LC-ωPBE-D3(BJ) against ωB97M-V": {"on_each_member's_sign": {"agree": 4, "disagree": 0}, "on_each_pair's_order": {"agree": 3, "disagree": 0, "too_close_to_tell": 3}, "mean_difference": 1.05, "mean_absolute_difference_as_percent_of_the_mean_size": 13.3, "mean_absolute_difference_in_changes_between_members_as_percent_of_their_mean_size": 12.2}, "CCSD(T) against ωB97M-V": {"on_each_member's_sign": {"agree": 2, "disagree": 0}, "on_each_pair's_order": {"agree": 0, "disagree": 0, "too_close_to_tell": 1}, "mean_difference": 0.7, "mean_absolute_difference_as_percent_of_the_mean_size": 10.4, "mean_absolute_difference_in_changes_between_members_as_percent_of_their_mean_size": null}}}, {"quantity": "the product's shortest bond from the centre to that ligand, in Å", "methods_and_checks": ["B3LYP-D4 in C-PCM water, with no outer waters. Each species' form was chosen by ωB97M-V, allowing for outer waters, and so needn't be its lowest without them, or in another method."], "members": [{"member": "Fe", "note": "In [Fe(CH₅N)(H₂O)₅]³⁺.", "B3LYP-D4": 2.103}, {"member": "Ga", "note": "In [Ga(CH₅N)(H₂O)₅]³⁺.", "B3LYP-D4": 2.013}, {"member": "Ru", "note": "In [Ru(CH₅N)(H₂O)₅]³⁺.", "B3LYP-D4": 2.08}, {"member": "In", "note": "In [In(CH₅N)(H₂O)₅]³⁺.", "B3LYP-D4": 2.203}]}]}